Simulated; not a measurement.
{"formula": "RbAlF4", "space_group": "Pmmn", "property": "electric field gradients and quadrupole couplings", "method": {"name": "r²SCAN", "program": "dft", "known_error": "In our tests on 74 crystals, 83 quadrupole couplings of various elements lay typically 10% from the measured ones, and within 25% four times in five, though small ones can be far off."}, "notes": ["The gradients are for atoms at rest. Vzz is the tensor's principal value of largest size. A coupling is the size of eQVzz/h, for the isotope's tabulated quadrupole moment Q (Stone, IAEA, INDC(NDS)-0833, 2021). A site's number counts its element's sites in the structure's order.", "The remaining notes are on the crystal's structure and ground state.", "The gap of a halide in r²SCAN is typically 25 to 35% too narrow, by our tests."], "caution": "Some of these results are doubtful; see the notes after them.", "values": {"sites": {"Rb1": {"Vzz_1e21_V_per_m2": -0.34, "asymmetry": 0.9, "isotope": "87Rb", "quadrupole_coupling_size_MHz": 1.11, "highest_NQR_line_MHz": 0.626}, "Rb2": {"Vzz_1e21_V_per_m2": -0.92, "asymmetry": 0.37, "isotope": "87Rb", "quadrupole_coupling_size_MHz": 2.97, "highest_NQR_line_MHz": 1.52}, "Al": {"Vzz_1e21_V_per_m2": -2.77, "asymmetry": 0.02, "Vzz_axis": "towards a neighbouring F", "isotope": "27Al", "quadrupole_coupling_size_MHz": 9.82, "highest_NQR_line_MHz": 2.95}, "F1": {"Vzz_1e21_V_per_m2": 11.0, "asymmetry": 0.09}, "F2": {"Vzz_1e21_V_per_m2": 11.2, "asymmetry": 0.14}, "F3": {"Vzz_1e21_V_per_m2": 6.08, "asymmetry": 0.03}}}, "structure": {"origin_choice": 2, "cell": {"a": 7.226, "b": 7.237, "c": 6.257}, "sites": [["Rb", "2a", 0.25, 0.25, 0.4868], ["Rb", "2b", 0.25, 0.75, 0.4623], ["Al", "4c", 0, 0, 0], ["F", "4e", 0.25, 0.0404, 0.032], ["F", "4f", 0.5391, 0.25, -0.0232], ["F", "8g", 0.0239, -0.0125, 0.7205]], "relaxed_in": "r²SCAN", "starting_structure": "a measured one from the Crystallography Open Database"}, "ground_state": {"method": "r²SCAN", "program": "dft", "energy_above_hull_meV_per_atom": 0, "magnetic_order": "none"}, "notes_on_the_results": {"notes": ["Among the atoms of Al, Vzz lies along 4 different directions.", "By Löwdin's projections, Al's p orbital along the axis of Vzz holds 0.38 electrons, and the two across it 0.37 each on average. These counts move charge from anions to cations, so they compare only between sites with like neighbours, and to about 0.03 electron. In our tests an imbalance of under 0.2 electron followed the gradient poorly.", "Where the asymmetry is near 1, Vzz's sign and axis say little."]}, "run_times": {"this_property": ["r²SCAN single point with electric field gradients (24 atoms, 120 k-points): 20 s on 4 vCPUs (AMD EPYC).", "r²SCAN single point (24 atoms, 120 k-points): 24 s on 4 vCPUs (AMD EPYC).", "Together these used 2.9 vCPU-minutes."]}}